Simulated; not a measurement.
{"formula": "NiS2", "space_group": "Pnnm", "property": "effective masses", "method": {"name": "r²SCAN without spin–orbit coupling or phonons, as the bare bands' conductivity masses, averaged over each edge's carriers at 300 K", "program": "The DFT code and BoltzTraP2 26.3.1", "known_error": "We have no test on magnets, whose masses depend strongly on the functional."}, "notes": ["A carrier's mass is the harmonic mean over directions.", "The distance to the next band is the least at one k-point, among the states within 0.1 eV of the edge.", "The masses are averaged over magnetic domains.", "The moments are held in their order, which a real crystal may have lost at 300 K. Another order, even of nearly the same energy, can halve or double a heavy mass.", "The remaining notes are on the crystal's structure and ground state.", "r²SCAN's large moments can open a gap in a chalcogenide or pnictide of Fe, Co or Ni that is really a metal, as FeSe is, though a real gap may also be over twice as wide.", "r²SCAN can choose the wrong magnetic order, or give one to a crystal that really has none."], "caution": "Some of these results are doubtful; see the notes after them.", "values": {"electron_mass_mₑ": 2.1, "electron_masses_by_direction_mₑ": {"along b": 1.5, "along a": 2.1, "along c": 3.5}, "electron_density_of_states_mass_mₑ": 3.5, "effective_density_of_conduction_states_at_300_K_per_cm3": 1.7e+20, "distance_to_the_next_conduction_band_of_its_spin_eV": 0.23, "hole_mass_mₑ": 0.57, "hole_masses_by_direction_mₑ": {"along c": 0.31, "along a": 0.5, "along b": 8.5}, "hole_density_of_states_mass_mₑ": 1.7, "effective_density_of_valence_states_at_300_K_per_cm3": 5.5e+19, "distance_to_the_next_valence_band_of_its_spin_eV": 0.17}, "structure": {"cell": {"a": 4.63, "b": 5.686, "c": 3.561}, "sites": [["Ni", "2a", 0, 0, 0], ["S", "4g", 0.1794, 0.3915, 0]], "relaxed_in": "r²SCAN", "starting_structure": "a calculated one from the Alexandria database"}, "ground_state": {"method": "r²SCAN", "program": "dft", "energy_above_hull_meV_per_atom": 8, "magnetic_order": "antiferromagnetic"}, "notes_on_the_results": {"notes": ["The gap of these bands, 0.31 eV, is well under HSE06's, 1.83, but HSE06 can overstate the gaps of such compounds, so either may be the nearer.", "The real crystal may be a metal, without these band edges.", "The magnetic cell is twice as large as the crystal's primitive cell. That folds the bands, so the next band can be the same one, brought from another wavevector.", "The remaining notes are on the crystal's structure and ground state.", "The crystal lies 8 meV per atom above another structure of this formula, a measured one (COD 9008392) in space group Pa-3."]}, "run_times": {"this_property": ["r²SCAN single point with band energies, 5 runs (12 atoms, 192 k-points, spin-polarised): from 16 s (bands at 288 k-points) to 27 s (bands at 320 k-points) on 16 vCPUs (AMD EPYC), summing to 1.7 min.", "BoltzTraP2, band interpolation and Boltzmann transport (12 atoms, 10 bands, 598 irreducible k-points): 7 s on 4 vCPUs (AMD EPYC).", "Together these used 28 vCPU-minutes."]}}